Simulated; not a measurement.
{"formula": "Dy3InS6", "space_group": "Pnnm", "property": "surface energy and band edges", "of": {"face": "(0 1 0)", "termination": "Dy, with S at 0.48 Å and S at 1.03 Å beneath it as cut"}, "method": {"name": "r²SCAN on a slab, with HSE06 for the band edges that are marked so", "program": "our DFT code", "known_error": "In our tests on ten faces, ionisation energies were on average 0.4 eV off in HSE06 and 0.8 in r²SCAN, and up to 1.1 and 1.7 too low (MgO), and seven faces' affinities 0.3 and 0.4 eV off on average, and up to 0.9 and 1.2; the surface energy is untested."}, "notes": ["The band edges are the crystal's own, and leave out the face's states in the gap.", "The cut isn't flat, but goes round some atoms.", "The cut breaks 19.3 Dy–S (2.78 to 3.03 Å) bonds per nm², for the two new faces together.", "The band edges leave out the 4f levels of Dy, which may really lie in the gap and set the ionisation energy or the affinity.", "The slab is bare and stoichiometric. A learned potential (PET-OMat) chose its cut and starting positions, from which r²SCAN relaxed it, with its middle held. A reconstruction may have been missed.", "The remaining notes are on the crystal's structure and ground state.", "Dy is calculated as trivalent, with its 4f electrons held in the core, so their moment and levels are left out. Its PAW file is pslibrary's, regenerated with an added f projector that was set by agreement with VASP.", "The gap in r²SCAN is typically 20 to 30% too narrow, by our tests."], "structure": {"cell": {"a": 13.472, "b": 16.448, "c": 3.837}, "sites": [["Dy", "4g", 0.249, 0.107, 0], ["Dy", "4g", 0.3105, 0.854, 0], ["Dy", "4g", 0.4609, 0.2757, 0], ["In", "2a", 0, 0, 0], ["In", "2c", 0, 0.5, 0], ["S", "4g", 0.1125, 0.2538, 0], ["S", "4g", 0.1117, 0.8823, 0], ["S", "4g", 0.1821, 0.713, 0], ["S", "4g", 0.1922, 0.4794, 0], ["S", "4g", 0.4038, 0.5865, 0], ["S", "4g", 0.48, 0.1049, 0]], "relaxed_in": "r²SCAN", "starting_structure": "a calculated one from the Materials Project", "slab": {"atoms": 80, "thickness_A": 32.9, "surface_cell": {"a": 3.84, "b": 13.47, "gamma": 90.0}}}, "values": {"surface_energy_J_per_m2": 0.94, "ionisation_energy_eV": 5.13, "electron_affinity_eV": 3.8, "ionisation_energy_hse06_eV": 5.41, "electron_affinity_hse06_eV": 3.62, "gap_at_face_eV": 0.62, "filled_surface_states_above_valence_top_eV": 0.7, "tensile_surface_stress_averaged_over_directions_N_per_m": 0.4, "outer_atoms_move_out_from_slab_middle_A": {"Dy": -0.55}}, "ground_state": {"method": "r²SCAN", "program": "our DFT code", "energy_above_hull_meV_per_atom": 5, "magnetic_order_without_4f_moments": "none"}, "notes_on_the_results": {"notes": ["Another cut of this face gives 0.85 J/m².", "The remaining notes are on the crystal's structure and ground state.", "The crystal's relaxation began in space group P2_12_12 with 40 atoms in the primitive cell, and ended within 0.03 Å of the higher symmetry of space group Pnnm."]}, "run_times": {"this_property": ["The learned potential PET-OMat, first guess at the structure, which DFT may not use (40 atoms): 11 s on 4 vCPUs (AMD EPYC).", "The learned potential PET-OMat, screening and relaxations of candidate slabs, 4 runs: from 3.8 min (at most 200 atoms, 1 face) to 10 min (at most 128 atoms, 10 faces) on 16 vCPUs (AMD EPYC), summing to 24 min.", "Our DFT code, r²SCAN relaxation in a fixed cell, 8 runs (cell with vacuum): from 41 s (40 atoms, 10 k-points, 5 steps) to 6.8 min (160 atoms, 6 k-points, 8 steps) on 16 vCPUs, summing to 16 min.", "Our DFT code, r²SCAN single point, 22 runs: from 16 s (40 atoms, 12 k-points, cell with vacuum) to 9.4 min (80 atoms, 45 k-points, cell with vacuum) on 16 vCPUs, summing to 36 min.", "Our DFT code, r²SCAN single point, 2 runs (40 atoms): 25 s (18 k-points) and 27 s (4 k-points, cell with vacuum) on 4 vCPUs (AMD EPYC).", "Our DFT code, r²SCAN single point (160 atoms, 24 k-points, cell with vacuum): 7.0 min on 32 vCPUs (AMD EPYC).", "Our DFT code, r²SCAN single point with band energies, 5 runs: from 15 s (40 atoms, 24 k-points, bands at 1 k-point) to 7.8 min (160 atoms, 8 k-points, bands at 11 k-points, cell with vacuum) on 16 vCPUs (AMD EPYC), summing to 19 min.", "Our DFT code, r²SCAN single point with band energies (40 atoms, 10 k-points, bands at 1 k-point): 26 s on 4 vCPUs (AMD EPYC).", "Our DFT code, HSE06 single point with band energies (40 atoms, 10 k-points, bands at 2 k-points): 5.6 min on 32 vCPUs (AMD EPYC).", "Our DFT code, HSE06 single point, 2 runs (40 atoms, cell with vacuum): 12 min (4 k-points) and 31 min (10 k-points) on 16 vCPUs (AMD EPYC).", "Our DFT code, HSE06 single point, 2 runs (80 atoms, cell with vacuum): 28 min (3 k-points) and 77 min (6 k-points) on 32 vCPUs (AMD EPYC).", "Together these used 99 vCPU-hours.", "These runs were for 5 cuts of its faces together."]}}